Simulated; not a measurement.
{"formula": "CHN5O3", "space_group": "Cc", "property": "electric field gradients and quadrupole couplings", "method": {"name": "r²SCAN+rVV10", "program": "dft", "known_error": "In our tests on 74 crystals, 83 quadrupole couplings of various elements lay typically 10% from the measured ones, and within 25% four times in five, though small ones can be far off."}, "notes": ["The gradients are for atoms at rest. Vzz is the tensor's principal value of largest size. A coupling is the size of eQVzz/h, for the isotope's tabulated quadrupole moment Q (Stone, IAEA, INDC(NDS)-0833, 2021). A site's number counts its element's sites in the structure's order.", "Our tests had no ²H, and no ¹⁴N in a molecule. Where water or a CH₃, NH₃ or NH₄ group turns, a measured coupling is an average, and can be far smaller.", "The remaining notes are on the crystal's structure and ground state.", "In a crystal of molecules, the gap in r²SCAN+rVV10 was typically 35 to 45% narrower than by G₀W₀ in our tests."], "structure": {"cell": {"a": 7.875, "b": 8.96, "c": 6.082, "beta": 99.42}, "sites": [["C", "4a", 0, 0.1403, 0], ["H", "4a", 0.0238, 0.3809, 0.2814], ["N", "4a", 0.1802, 0.13, 0.9855], ["N", "4a", 0.2451, 0.399, 0.4515], ["N", "4a", 0.2659, 0.2809, 0.5833], ["N", "4a", 0.3856, 0.4538, 0.3943], ["N", "4a", 0.4322, 0.2542, 0.6141], ["O", "4a", 0.0925, 0.4593, 0.3812], ["O", "4a", 0.2244, 0.027, 0.8769], ["O", "4a", 0.274, 0.2263, 0.0809]], "relaxed_in": "r²SCAN+rVV10", "starting_structure": "a measured one from the Crystallography Open Database"}, "values": {"sites": {"C": {"Vzz_1e21_V_per_m2": 1.06, "asymmetry": 0.25}, "H": {"Vzz_1e21_V_per_m2": 2.12, "asymmetry": 0.33, "isotope": "2H", "quadrupole_coupling_size_MHz": 0.146, "highest_NQR_line_MHz": 0.122}, "N1": {"Vzz_1e21_V_per_m2": -1.16, "asymmetry": 0.61, "Vzz_axis": "at 62° to its shortest bond (to O)", "isotope": "14N", "quadrupole_coupling_size_MHz": 0.571, "highest_NQR_line_MHz": 0.515}, "N2": {"Vzz_1e21_V_per_m2": -7.42, "asymmetry": 0.3, "Vzz_axis": "at 89° to its shortest bond (to N)", "isotope": "14N", "quadrupole_coupling_size_MHz": 3.67, "highest_NQR_line_MHz": 3.02}, "N3": {"Vzz_1e21_V_per_m2": -8.7, "asymmetry": 0.78, "Vzz_axis": "at 47° to its shortest bond (to N)", "isotope": "14N", "quadrupole_coupling_size_MHz": 4.3, "highest_NQR_line_MHz": 4.06}, "N4": {"Vzz_1e21_V_per_m2": -8.89, "asymmetry": 0.56, "Vzz_axis": "at 66° to its shortest bond (to N)", "isotope": "14N", "quadrupole_coupling_size_MHz": 4.4, "highest_NQR_line_MHz": 3.91}, "N5": {"Vzz_1e21_V_per_m2": -7.67, "asymmetry": 0.52, "Vzz_axis": "at 64° to its shortest bond (to N)", "isotope": "14N", "quadrupole_coupling_size_MHz": 3.79, "highest_NQR_line_MHz": 3.34}, "O1": {"Vzz_1e21_V_per_m2": 25.8, "asymmetry": 0.71, "isotope": "17O", "quadrupole_coupling_size_MHz": 16.0, "highest_NQR_line_MHz": 4.43}, "O2": {"Vzz_1e21_V_per_m2": -22.4, "asymmetry": 0.62, "isotope": "17O", "quadrupole_coupling_size_MHz": 13.9, "highest_NQR_line_MHz": 3.91}, "O3": {"Vzz_1e21_V_per_m2": -22.3, "asymmetry": 0.64, "isotope": "17O", "quadrupole_coupling_size_MHz": 13.8, "highest_NQR_line_MHz": 3.88}}}, "ground_state": {"method": "r²SCAN+rVV10", "program": "dft", "energy_above_hull_meV_per_atom": 694, "magnetic_order": "none"}, "notes_on_the_results": {"notes": ["By Löwdin's projections, N3's p orbital along the axis of Vzz holds 1.46 electrons, and the two across it 1.04 each on average; N4's p orbital along the axis of Vzz holds 1.53 electrons, and the two across it 1.09 each on average; N5's p orbital along the axis of Vzz holds 1.48 electrons, and the two across it 1.12 each on average. These counts move charge from anions to cations, so they compare only between sites with like neighbours, and to about 0.03 electron. In our tests such counts followed large changes of a gradient, but not always those of about 10%.", "The remaining notes are on the crystal's structure and ground state.", "Its volume ends 6% smaller than in the measured structure from which it began. The calculation leaves out thermal and zero-point expansion."]}, "run_times": {"this_property": ["r²SCAN+rVV10 single point with electric field gradients (20 atoms, 180 k-points): 16 s on 16 vCPUs (Intel Xeon).", "r²SCAN+rVV10 single point (20 atoms, 180 k-points): 13 s on 16 vCPUs (AMD EPYC).", "Together these used 7.7 vCPU-minutes."]}}